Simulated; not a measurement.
{"formula": "Ba2YZrO6", "space_group": "Fm-3m", "property": "orbital make-up of the electronic states", "method": {"name": "r²SCAN, with Löwdin's projections of the states", "program": "our DFT code", "known_error": "In our tests on 61 crystals, our DFT code and VASP agreed within 0.05 eV on a centre and 1 point on a share nine times in ten, but another choice of orbitals often changes a share by 10 to 60% of itself, and typically moves a centre by 0.1 eV, or by 0.3 for an early metal's d and 0.7 for a metal's p."}, "notes": ["Our DFT code projects the states on free atoms' orbitals, made orthogonal by Löwdin's method, and our own script averages over energy, so counts and shares are approximate.", "A shell's centre is the mean energy of the middle 80% of its filled states, over all its element's atoms, and its marks are the means around their 10% and 90% points. Its count includes its share of the bonds, so a formally empty shell has one too.", "What a shell has below the lowest energy that is counted, as in the 2s bands of N, O and F, is left out, so its count can be short.", "Energies are from the Fermi level, and states are counted down to −12 eV, or −17 for Ba 5p. A shell may have gaps between its marks, so its centre is a mean and needn't be a level. Weight in a distant band can pull a mark far out, and the centre too.", "Densities of states are of both spins, and are converged to about 5%, except beside narrow peaks and in dips. Those at the Fermi level are averaged over about 0.1 eV, so beside a steep edge they take in its tail.", "The rest of the states lies in shells that aren't named, such as most elements' outer s, or in no orbital, as between the atoms. Most metals' empty p shells aren't projected on, so their neighbours' counts and shares take in part of that weight.", "The empty d shell of Ba is projected on for the shares, and not for the counts.", "The d shells of Ba and Y are wide enough to take in part of the neighbours' states, so their weight in the filled states and at the Fermi level can be too high.", "These states are calculated without spin–orbit coupling, which would split Ba 5p.", "The remaining notes are on the crystal's structure and ground state.", "r²SCAN can give a metal moments that are too large, or that the real one lacks, and can choose the wrong order."], "caution": "The crystal's structure or ground state is in some doubt; see the notes after the results.", "structure": {"cell": {"a": 8.627}, "sites": [["Ba", "8c", 0.25, 0.25, 0.25], ["Y", "4a", 0, 0, 0], ["Zr", "4b", 0.5, 0.5, 0.5], ["O", "24e", 0.258, 0, 0]], "relaxed_in": "r²SCAN", "starting_structure": "a calculated one from the Materials Project"}, "values": {"filled_shells": {"Ba 5p": {"electrons_per_atom": 5.9, "centre_eV": -10.87, "lower_mark_eV": -11.0, "upper_mark_eV": -10.7}, "Y 4d": {"electrons_per_atom": 1.3, "centre_eV": -2.05, "lower_mark_eV": -4.4, "upper_mark_eV": -0.9}, "Zr 4d": {"electrons_per_atom": 1.8, "centre_eV": -2.44, "lower_mark_eV": -3.1, "upper_mark_eV": -1.7}, "O 2p": {"electrons_per_atom": 5.0, "centre_eV": -1.39, "lower_mark_eV": -2.7, "upper_mark_eV": -0.3}}, "states_at_the_fermi_level_per_eV_per_atom": 0.5, "mean_states_per_eV_per_atom_in_ranges_from_the_fermi_level": {"−1.5 to 0 eV": 1.21, "−0.3 to 0 eV": 0.95, "0 to 0.3 eV": 0.33, "0 to 1.5 eV": 0.067}, "shares_at_the_fermi_level_percent": {"O 2p": 95, "Ba 5d": 2, "the rest": 2}, "states_at_the_fermi_level_per_eV_per_atom_of_its_element": {"Ba 5d": 0.045, "Y 4d": 0.02, "Zr 4d": 0.012, "O 2p": 0.8}}, "ground_state": {"method": "r²SCAN", "program": "our DFT code", "energy_above_hull_meV_per_atom": 92, "magnetic_order": "ferromagnetic"}, "notes_on_the_results": {"notes": ["Within 1.5 eV of the Fermi level the density of states, per eV and atom and averaged over about 0.1 eV, is highest (1.55) at −0.45 eV. Within 1.5 eV of the Fermi level it is lowest (0.000) at the upper end of that range.", "The remaining notes are on the crystal's structure and ground state.", "The crystal's carriers and moments are those of holes in its anions' p bands. A functional without exact exchange spreads such holes too far, and so can a hybrid on the same symmetric structure. A real crystal would probably trap them, on single anions or in bonds between two, and not be a magnetic metal."]}, "run_times": {"this_property": ["Our DFT code, r²SCAN single point with density of states, 2 runs (10 atoms, 7×7×7 k-mesh, 13×13×13 k-mesh for the density of states, spin-polarised): 12 to 19 s each on 16 vCPUs (Intel Xeon).", "Of these, the runs added for the analysis of the shells (methods run: r²SCAN) used 5.1 vCPU-minutes.", "Of these, the runs added for the analysis of the Fermi level (methods run: r²SCAN) used 3.2 vCPU-minutes.", "A calculation may also rest on runs that weren't added for it."]}}